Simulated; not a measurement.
{"material": "amorphous SiO₂/largely crystalline HfO₂ with an oxide layer of 50% Al and 50% Ho, at 10.9×10¹⁴ cations/cm²", "family": "thinner and thicker dipole layers between amorphous silica and largely crystalline hafnia", "design": {"dopant": "Al", "codopant": "Ho", "share": 50, "cations": 12}, "added_cations_1e14_per_cm2": {"Al": 5.44, "Ho": 5.44}, "method": "Learned potentials made this structure. NEP89 quenched the two films, and PET-MAD relaxed them, and then, with every mass set to 25 u, melted the middle of the stack at 5000 K, held it at 3200 K for 4.5 ps, cooled it to 1400 K in 9 ps and then to 100 K, and relaxed it. r²SCAN in our DFT code at 500 eV (PAW, Γ point, dipole correction) then relaxed it for up to 12 steps, towards 0.12 eV/Å. Atoms tagged 0 stayed where the potentials put them, and those tagged 2 moved as one body. The undoped stacks' and crystalline oxides' values were calculated beforehand in our DFT code, with the same PAW files. A threshold shift is the vacuum step of a blank, which is the same stack with a layer of HfO₂, less this stack's. The learned potential is poor for open 4f shells, so it melted Y in place of Ho, and only the DFT relaxation tells the two apart. There Ho is trivalent, with its 4f electrons held in the core, so their levels are left out of the gap. The blank's layer has as many cations as this one. What HSE06 adds to the blank is taken from a blank with eight. No cell was tested for whether bonds still join the silica to the hafnia.", "check_against_measurements": "At this dose the method failed its check. With La, Al and Y, mean shifts from the blank were 0.37 V off, where predicting no shift gives 0.29, though the three came out in the measured order. From the stack with no layer, which wasn't the check's zero, they were 0.20 V off. The measured values were interpolated or scaled from other doses, and the other elements and quantities are unchecked at this one. Measured with Al alone, in other stacks: +40 mV for each 10¹⁴/cm² (Suarez-Segovia et al., IEEE Electron Device Letters), and +0.12 V for 0.56 nm of its oxide (Zheng et al., IEEE Transactions on Electron Devices, 2022). No measured shift was compared for Ho.", "limits": "There is no silicon channel, gate metal or fixed charge, and the layer was put at the interface by hand. The potentials have no explicit long-range electrostatics. PET-MAD's energies favour large dipoles more than r²SCAN's do, so it probably exaggerates differences between layers. The slab's free faces can set its gap. The melt's height is fixed by an assumed volume for each oxide, which the added thickness mostly repeats.", "note": "This is one small glass. Its step scatters from glass to glass by 0.6 to 1.2 V, depending on the layer, so only the mean of many is a prediction. A state's shares are as our DFT code divides it among the atoms, and another division would give other shares.", "caution": "Some of these results are doubtful; see the notes after them.", "zero_of_the_shifts": "The blank only adds HfO₂ to HfO₂, which should shift nothing, yet its vacuum step lies 0.41 ± 0.05 V from that of the stack with no layer, for an unknown cause. So the zero of these shifts is unsure by about that much, and those from the blank were mostly more negative than the measured ones. This layer's mean shift is negative from the blank and positive from the stack with no layer, so the calculation doesn't show which way it moves a threshold.", "threshold_shift_of_all_cells_V": {"mean": -0.282, "standard_error": 0.087, "cells": 128, "mean_from_the_stack_with_no_layer": 0.128}, "r2SCAN": {"vacuum_step_hafnia_less_silica_eV": -3.046, "slab_gap_eV": 3.129, "highest_filled_state_shares": {"O": 0.94, "Si": 0.03, "Hf": 0.0, "Al": 0.0, "Ho": 0.03}, "lowest_empty_state_shares": {"O": 0.39, "Si": 0.0, "Hf": 0.61, "Al": 0.0, "Ho": 0.0}, "threshold_shift_V": 1.27, "largest_force_left_eV_per_angstrom": 0.096, "dopants": {"Al": {"effective_coordination_number": 3.81, "oxygen_bond_angstrom": 1.758, "share_of_its_oxygens_on_Si": 0.32, "share_of_its_oxygens_on_Hf": 0.32}, "Ho": {"effective_coordination_number": 4.91, "oxygen_bond_angstrom": 2.205, "share_of_its_oxygens_on_Si": 0.3, "share_of_its_oxygens_on_Hf": 0.35}}, "Si_O_Si_bridges": 43, "oxygens_on_one_Si": 10, "O_O_bonds": 0}, "structure_from_the_learned_potentials": {"cell_angstrom": [10.5, 10.5, 30.0], "elements": "O Si O Si O O O O O O Si O Si O O O O Si O Si O O O Si O O Si O O O O Si Si Si O O Si O Si O O O O O O O Si Si Si O Si O Si Si O Si O O O O Si O Si Si O O O O O O Si O O Hf O O O O O O O Hf O O Hf O O Hf Hf Hf Hf O O O O O Hf O O O O O Hf O Hf Hf Hf O Hf O Hf Hf O O O Hf O Hf Hf O O O O Hf O O O O O O Hf O O Hf O O Hf O O Hf Hf O O O O O O O O O O O Al O Ho O O O Al Al Ho Ho O O Ho Al Al Ho O O O Ho O Al", "tags": "100011000101101101011011100110011111000111001110001001111000010000000100112112122211122211122211212112212121122112112112212212222112221121122211111111111111111111111111111111", "positions_angstrom": [[1.718, 3.304, 10.23], [8.499, 0.38, 6.452], [6.005, 5.307, 8.044], [9.253, 5.872, 6.987], [6.775, 2.126, 12.325], [6.913, 3.417, 9.976], [2.183, 1.842, 8.233], [8.112, 10.235, 7.895], [0.698, 2.908, 6.313], [6.215, 8.965, 9.243], [9.8, 2.844, 7.16], [9.943, 9.822, 12.074], [1.051, 2.021, 9.383], [5.594, 0.103, 7.426], [4.326, 4.034, 9.745], [9.959, 4.403, 15.297], [1.512, 9.627, 7.902], [6.36, 8.113, 10.606], [10.091, 1.973, 8.496], [9.109, 7.574, 9.765], [7.641, 7.159, 10.33], [7.318, 10.379, 5.44], [6.398, 0.939, 9.798], [3.979, 4.384, 13.692], [7.814, 3.529, 14.331], [7.854, 5.862, 6.155], [1.434, 7.113, 6.138], [8.713, 1.274, 10.751], [2.785, 8.321, 9.855], [1.994, 0.681, 5.872], [9.397, 4.352, 7.526], [2.05, 8.047, 13.656], [9.791, 10.482, 10.655], [3.019, 4.229, 10.708], [2.924, 0.164, 19.088], [5.006, 7.214, 10.787], [5.011, 2.874, 6.237], [5.503, 6.865, 5.937], [4.252, 7.87, 5.945], [10.166, 6.984, 10.853], [3.065, 7.994, 12.394], [0.727, 0.75, 10.321], [9.069, 6.907, 8.251], [4.816, 9.271, 5.229], [9.41, 9.195, 9.693], [2.72, 5.835, 10.745], [7.233, 1.962, 10.728], [2.5, 8.381, 8.293], [2.096, 2.129, 6.628], [8.59, 2.023, 6.43], [3.402, 7.302, 10.962], [5.71, 4.23, 5.656], [5.738, 3.947, 8.921], [9.951, 6.62, 12.452], [8.676, 7.306, 13.131], [6.562, 2.536, 13.89], [9.827, 5.017, 12.495], [1.685, 7.072, 7.757], [0.053, 6.23, 6.019], [9.991, 10.393, 6.146], [1.025, 9.971, 6.371], [6.663, 9.026, 11.883], [6.66, 10.376, 8.608], [6.28, 5.552, 6.443], [3.852, 8.416, 7.412], [5.303, 1.534, 5.355], [3.381, 3.003, 6.203], [5.571, 2.79, 7.782], [1.128, 8.597, 5.543], [3.427, 3.86, 12.252], [5.718, 0.02, 5.803], [2.946, 6.941, 5.452], [2.966, 5.543, 19.077], [8.11, 9.215, 19.308], [6.392, 9.232, 22.951], [4.691, 2.635, 21.044], [2.936, 1.55, 15.981], [6.389, 3.985, 22.952], [9.866, 5.519, 19.089], [8.142, 3.659, 24.763], [8.142, 8.91, 24.764], [4.64, 5.099, 23.246], [1.255, 7.943, 20.947], [1.123, 0.388, 21.025], [9.703, 1.396, 20.669], [9.89, 9.233, 22.948], [1.148, 1.217, 24.711], [8.14, 10.348, 23.238], [1.159, 4.384, 19.212], [3.049, 1.398, 20.694], [8.377, 4.111, 19.234], [9.894, 1.258, 22.757], [4.642, 1.217, 24.71], [2.888, 3.986, 22.953], [2.622, 3.001, 19.597], [9.898, 0.282, 19.024], [4.642, 10.347, 23.239], [4.951, 6.766, 16.553], [1.139, 3.657, 24.771], [8.042, 7.851, 20.861], [6.614, 7.774, 18.656], [6.391, 6.509, 22.761], [2.89, 7.763, 24.343], [1.159, 5.401, 21.071], [2.89, 2.51, 24.338], [4.531, 3.998, 19.414], [9.891, 2.512, 24.339], [4.66, 5.374, 21.075], [1.218, 9.332, 19.428], [1.136, 8.91, 24.765], [1.141, 5.097, 23.245], [9.901, 6.796, 20.685], [6.392, 5.219, 19.025], [2.893, 1.263, 22.751], [8.155, 0.062, 21.048], [2.985, 6.84, 20.631], [4.636, 3.657, 24.767], [6.424, 6.641, 20.617], [4.578, 9.392, 19.066], [9.894, 3.982, 22.952], [8.134, 1.22, 24.708], [8.226, 3.402, 17.444], [1.147, 6.469, 24.715], [1.14, 10.349, 23.238], [8.15, 5.337, 21.075], [2.895, 6.513, 22.758], [2.889, 9.237, 22.956], [9.89, 6.509, 22.761], [8.143, 6.469, 24.716], [5.566, 2.313, 18.765], [6.261, 1.398, 20.524], [6.389, 1.259, 22.752], [4.642, 8.906, 24.764], [6.392, 7.761, 24.343], [2.823, 4.355, 14.844], [7.93, 2.562, 20.486], [9.891, 7.765, 24.34], [5.127, 3.285, 14.196], [4.612, 0.047, 21.016], [6.389, 2.512, 24.336], [8.143, 5.099, 23.243], [4.641, 6.466, 24.72], [4.355, 4.148, 17.373], [6.407, 10.361, 19.178], [9.94, 8.257, 19.284], [6.144, 8.287, 14.498], [0.802, 7.086, 13.333], [7.587, 5.846, 16.455], [2.867, 8.153, 18.944], [4.707, 9.911, 17.047], [3.046, 7.638, 14.982], [4.781, 7.895, 20.581], [10.009, 10.402, 17.257], [0.029, 2.388, 13.639], [2.986, 5.676, 16.672], [0.051, 0.992, 16.06], [10.245, 3.027, 19.678], [8.427, 9.636, 17.282], [8.374, 4.398, 16.002], [4.859, 7.167, 14.796], [2.604, 9.96, 16.136], [4.844, 2.224, 16.576], [0.949, 9.37, 17.404], [6.398, 1.408, 15.078], [1.141, 2.914, 15.578], [7.547, 8.588, 13.313], [9.563, 3.83, 13.669], [10.179, 0.259, 13.898], [4.697, 5.817, 13.719], [8.237, 9.878, 14.314], [1.352, 4.348, 17.28], [6.776, 9.861, 15.884], [1.606, 9.532, 14.171], [6.377, 6.375, 17.507]]}, "structure_after_r2SCAN": {"cell_angstrom": [10.5, 10.5, 30.0], "elements": "O Si O Si O O O O O O Si O Si O O O O Si O Si O O O Si O O Si O O O O Si Si Si O O Si O Si O O O O O O O Si Si Si O Si O Si Si O Si O O O O Si O Si Si O O O O O O Si O O Hf O O O O O O O Hf O O Hf O O Hf Hf Hf Hf O O O O O Hf O O O O O Hf O Hf Hf Hf O Hf O Hf Hf O O O Hf O Hf Hf O O O O Hf O O O O O O Hf O O Hf O O Hf O O Hf Hf O O O O O O O O O O O Al O Ho O O O Al Al Ho Ho O O Ho Al Al Ho O O O Ho O Al", "tags": "100011000101101101011011100110011111000111001110001001111000010000000100112112122211122211122211212112212121122112112112212212222112221121122211111111111111111111111111111111", "positions_angstrom": [[1.683, 3.282, 10.209], [8.499, 0.38, 6.452], [6.005, 5.307, 8.044], [9.253, 5.872, 6.987], [6.74, 2.01, 12.26], [6.917, 3.408, 9.976], [2.183, 1.842, 8.233], [8.112, 10.235, 7.895], [0.698, 2.908, 6.313], [6.238, 8.959, 9.253], [9.8, 2.844, 7.16], [9.942, 9.714, 12.0], [1.039, 1.993, 9.365], [5.594, 0.103, 7.426], [4.316, 4.016, 9.711], [9.963, 4.203, 15.152], [1.512, 9.627, 7.902], [6.352, 8.047, 10.571], [10.091, 1.973, 8.496], [9.109, 7.538, 9.751], [7.643, 7.107, 10.318], [7.318, 10.379, 5.44], [6.361, 0.935, 9.78], [3.955, 4.184, 13.609], [7.787, 3.364, 14.235], [7.854, 5.862, 6.155], [1.434, 7.113, 6.138], [8.701, 1.217, 10.714], [2.782, 8.285, 9.858], [1.994, 0.681, 5.872], [9.397, 4.352, 7.526], [2.009, 7.831, 13.593], [9.794, 10.434, 10.608], [3.002, 4.167, 10.652], [2.868, -0.106, 18.874], [5.003, 7.131, 10.719], [5.011, 2.874, 6.237], [5.503, 6.865, 5.937], [4.252, 7.87, 5.945], [10.162, 6.903, 10.817], [3.07, 7.858, 12.376], [0.721, 0.714, 10.297], [9.069, 6.907, 8.251], [4.816, 9.271, 5.229], [9.411, 9.15, 9.651], [2.703, 5.767, 10.735], [7.234, 1.932, 10.677], [2.5, 8.381, 8.293], [2.096, 2.129, 6.628], [8.59, 2.023, 6.43], [3.404, 7.224, 10.912], [5.71, 4.23, 5.656], [5.738, 3.947, 8.921], [9.931, 6.423, 12.37], [8.664, 7.084, 13.095], [6.543, 2.368, 13.819], [9.788, 4.817, 12.349], [1.685, 7.072, 7.757], [0.053, 6.23, 6.019], [9.991, 10.393, 6.146], [1.025, 9.971, 6.371], [6.629, 8.891, 11.902], [6.66, 10.376, 8.608], [6.28, 5.552, 6.443], [3.852, 8.416, 7.412], [5.303, 1.534, 5.355], [3.381, 3.003, 6.203], [5.571, 2.79, 7.782], [1.128, 8.597, 5.543], [3.435, 3.702, 12.164], [5.718, 0.02, 5.803], [2.946, 6.941, 5.452], [2.894, 5.279, 18.878], [8.057, 8.934, 19.146], [6.338, 8.957, 22.753], [4.633, 2.353, 20.852], [2.873, 1.29, 15.815], [6.335, 3.71, 22.754], [9.811, 5.252, 18.899], [8.088, 3.384, 24.565], [8.088, 8.636, 24.566], [4.586, 4.825, 23.048], [1.2, 7.662, 20.766], [1.076, 0.101, 20.845], [9.643, 1.121, 20.477], [9.836, 8.958, 22.75], [1.094, 0.942, 24.513], [8.086, 10.073, 23.04], [1.097, 4.107, 19.021], [2.987, 1.114, 20.487], [8.324, 3.838, 19.057], [9.84, 0.984, 22.559], [4.588, 0.942, 24.512], [2.834, 3.712, 22.755], [2.553, 2.734, 19.435], [9.862, 0.012, 18.858], [4.588, 10.072, 23.041], [4.883, 6.492, 16.466], [1.085, 3.382, 24.573], [7.991, 7.559, 20.694], [6.574, 7.495, 18.504], [6.337, 6.235, 22.563], [2.836, 7.488, 24.144], [1.109, 5.124, 20.888], [2.836, 2.235, 24.14], [4.452, 3.718, 19.218], [9.837, 2.238, 24.141], [4.597, 5.092, 20.883], [1.159, 9.053, 19.249], [1.082, 8.635, 24.567], [1.087, 4.823, 23.047], [9.851, 6.515, 20.489], [6.334, 4.938, 18.838], [2.839, 0.988, 22.552], [8.105, -0.22, 20.87], [2.931, 6.563, 20.434], [4.583, 3.382, 24.568], [6.37, 6.362, 20.426], [4.527, 9.111, 18.869], [9.84, 3.707, 22.754], [8.08, 0.945, 24.51], [8.215, 3.158, 17.266], [1.093, 6.195, 24.516], [1.086, 10.074, 23.039], [8.091, 5.044, 20.892], [2.841, 6.238, 22.56], [2.835, 8.963, 22.758], [9.836, 6.234, 22.563], [8.089, 6.194, 24.518], [5.467, 2.014, 18.565], [6.194, 1.119, 20.316], [6.335, 0.985, 22.554], [4.588, 8.632, 24.566], [6.338, 7.486, 24.145], [2.771, 4.103, 14.724], [7.86, 2.258, 20.255], [9.837, 7.49, 24.142], [5.09, 3.082, 14.144], [4.546, -0.235, 20.821], [6.335, 2.237, 24.138], [8.089, 4.824, 23.045], [4.587, 6.192, 24.522], [4.286, 3.88, 17.196], [6.352, 10.077, 18.992], [9.884, 7.983, 19.118], [6.121, 8.065, 14.468], [0.796, 6.834, 13.261], [7.575, 5.619, 16.319], [2.81, 7.884, 18.772], [4.646, 9.633, 16.874], [2.994, 7.42, 14.925], [4.73, 7.61, 20.394], [9.954, 10.136, 17.1], [-0.045, 2.156, 13.542], [2.924, 5.411, 16.507], [0.022, 0.783, 15.979], [10.186, 2.771, 19.546], [8.379, 9.37, 17.143], [8.38, 4.192, 15.853], [4.808, 6.972, 14.736], [2.545, 9.719, 16.035], [4.757, 1.984, 16.374], [0.878, 9.093, 17.241], [6.389, 1.214, 14.979], [1.101, 2.659, 15.415], [7.523, 8.352, 13.28], [9.54, 3.634, 13.532], [10.132, 0.039, 13.842], [4.665, 5.615, 13.675], [8.224, 9.639, 14.276], [1.313, 4.054, 17.109], [6.736, 9.68, 15.783], [1.524, 9.299, 14.119], [6.344, 6.114, 17.345]]}, "notes_on_the_results": {"known_limit": "Where our DFT code holds a lanthanide's 4f shell in the core, it uses pslibrary's PAW files with an added f projector. That projector was set by agreement with VASP, so a repeat in VASP isn't wholly independent. "}, "run_times": ["melt and quench of 2 cells with the learned potential PET-MAD, 64 runs (174 atoms): 2,247 to 5,195 s each on 4 vCPUs (AMD EPYC, Intel Xeon).", "r²SCAN relaxation in our DFT code, 128 runs (174 atoms): 154 to 872 s each on 16 vCPUs (AMD EPYC, Intel Xeon).", "HSE06 single point in our DFT code, 4 runs (174 atoms): 819 to 1,365 s each on 16 vCPUs (AMD EPYC, Intel Xeon)."]}